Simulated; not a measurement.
{"material": "Sr₅Si₃ on InGaP₂(001)", "family": "metallic compounds on III–V and II–VI semiconductors", "design": {"semiconductor": "InGaP2", "face": "(001)", "contact": "Sr5Si3"}, "name": "Sr₅Si₃ on InGaP₂(001)", "semiconductor": "InGaP2", "semiconductor_face": "(001)", "contact": "Sr5Si3", "contact_structure": "relaxed from COD 8101453", "contact_space_group": "I4/mcm", "spin": "none, so any magnetic order is left out", "terminating_element": null, "segregated_element": null, "method": "Periodic cells of alternating semiconductor and contact, each with two interfaces and its own orientation of the contact, which takes the strain. The learned potential PET-MAD chose each cell's endings and arrangement. Our DFT code then relaxed all but the semiconductor's middle in r²SCAN (PAW, 480 eV). A barrier joins r²SCAN's Fermi level to the bulk's HSE06 band edges through the electrostatic potential in that middle, with spin–orbit coupling in the valence edge. It and the interface energy are means of the cell's two interfaces. The interface energy is against the bulk semiconductor and the strained contact, whose strain energy is the learned potential's, at the chemical potentials given, which are in the middle of any range that is left free, and against the pure element for any added atoms. That with no reservoir has each cell at the potentials that favour it least, of those that the two crystals allow with the difference between the two mixed elements held as given. A relaxation has settled once its forces are under 0.12 eV/Å and the next step promises under 0.03 eV, or once they are under 0.35 eV/Å and two steps have gained under 0.03 eV.", "check_against_measurements": {"summary": "This method failed its comparison with measurements on such contacts. Against 47 published barriers of cleanly laid contacts on III–V crystals, nearly all pure metals and two on an antimony-covered face, it was 0.30 eV off (root mean square), and 0.19 eV too low on average. The difference between two contacts on one crystal was 0.22 eV off, which is worse than the 0.17 eV of predicting none, though the difference between two semiconductors under one metal did beat that. These compounds, the ordered alloys and interface energies are unchecked. So these values are this method's, and aren't known to be a real contact's.", "properties": {}}, "notes": ["every interface is clean and at 0 K; the search lets the outer 3 to 4 Å of each crystal mix, which for a reactive metal can take up most or all of the contact, as that may be only 11 Å thick", "the search is short and can miss the lowest arrangement, and the barriers have no image lowering or band bending", "the k-mesh is shifted to leave out the zone's centre, so states at a band's very edge aren't sampled; a negative barrier means that the Fermi level lies in the band, and its size is rough", "VASP supplied the band edges' small steps from the k-mesh to the true extrema, and the spin–orbit shift", "the two mixed elements' chemical potentials differ as the energies of formation of InP and GaP do, or as nearly as the contact allows", "InGaP₂ is an ordered crystal, which stands for the alloy with equal parts"], "caution": "Some of these results are doubtful; see the notes after them.", "electron_barrier_eV": 0.87, "hole_barrier_eV": 0.86, "hse06_band_gap_eV": 1.73, "interface_energy_J_per_m2": -0.96, "interface_energy_with_no_reservoir_J_per_m2": -0.51, "values_are": "means over the cells", "cells_without_a_result": 0, "barrier_standard_error_eV": 0.17, "barrier_standard_error_is": "from the difference between a cell's two interfaces", "chemical_potentials_against_the_elements_eV": {"In": -0.35, "Ga": -0.64, "P": -0.35, "Sr": -0.39, "Si": -0.65}, "cells": [{"contact_face": "(001)", "contact_strains_percent": [-1.1, -1.1], "area_angstrom2": 64.1, "formula": "Ga16In17P38Si8Sr18", "electron_barrier_eV": 0.87, "hole_barrier_eV": 0.86, "interface_energy_J_per_m2": -0.96, "rough_electron_barriers_at_the_semiconductors_upper_and_lower_faces_from_the_field_in_its_middle_eV": [0.7, 1.04], "k_mesh": [4, 4, 1], "largest_force_eV_per_angstrom": 0.105, "relaxation_settled": true, "thickest_mixed_layer_angstrom": 2.0, "contact_atoms": 26, "contact_atoms_over_3.6_angstrom_from_the_semiconductors": 11, "structure_from_the_learned_potential": {"lattice_angstrom": [[8.004, 0.0, 0.0], [0.0, 8.004, 0.0], [2.238, -2.313, 38.088]], "species": ["Si", "Si", "P", "In", "Sr", "Sr", "Sr", "Sr", "P", "P", "P", "P", "In", "In", "In", "In", "P", "P", "P", "P", "Ga", "Ga", "Ga", "Ga", "P", "P", "P", "P", "In", "In", "In", "In", "P", "P", "P", "P", "Ga", "Ga", "Ga", "Ga", "P", "P", "P", "P", "In", "In", "In", "In", "P", "P", "P", "P", "Ga", "Ga", "Ga", "Ga", "P", "P", "P", "P", "In", "In", "In", "In", "P", "P", "P", "P", "Ga", "Ga", "Ga", "Ga", "P", "P", "P", "P", "Sr", "Sr", "Sr", "Sr", "P", "Si", "Si", "Sr", "Sr", "Sr", "Sr", "Si", "Sr", "Si", "Sr", "Si", "Si", "Sr", "Sr", "Sr", "Sr"], "cartesian_positions_angstrom": [[6.232, 2.062, -15.607], [2.192, 6.216, -15.552], [5.824, 4.051, -14.702], [1.998, 3.828, -14.516], [4.168, 1.96, -12.845], [7.95, 6.049, -12.843], [4.086, 5.985, -12.815], [7.864, 2.017, -12.743], [2.01, 4.023, -11.687], [2.01, 0.033, -11.642], [6.007, 7.978, -11.482], [6.01, 4.0, -11.383], [2.011, 1.972, -9.95], [1.999, 6.086, -9.945], [6.003, 5.997, -9.799], [5.996, 1.996, -9.793], [0.044, 2.005, -8.332], [0.039, 6.008, -8.327], [3.961, 6.009, -8.327], [3.96, 2.008, -8.322], [0.026, 0.006, -7.024], [0.02, 4.005, -7.025], [3.982, 8.009, -7.019], [3.988, 4.011, -7.02], [6.007, 0.0, -5.731], [6.007, 4.003, -5.728], [2.003, 8.004, -5.697], [2.003, 4.001, -5.702], [6.003, 6.003, -4.164], [6.003, 2.001, -4.164], [2.001, 6.003, -4.164], [2.001, 2.001, -4.164], [8.004, 6.003, -2.616], [0.0, 2.001, -2.616], [4.002, 6.003, -2.616], [4.002, 2.001, -2.616], [0.0, 0.0, -1.308], [0.0, 4.002, -1.308], [4.002, 8.004, -1.308], [4.002, 4.002, -1.308], [6.003, 0.0, 0.0], [6.003, 4.002, 0.0], [2.001, 8.004, 0.0], [2.001, 4.002, 0.0], [6.003, 6.003, 1.549], [6.003, 2.001, 1.549], [2.001, 6.003, 1.549], [2.001, 2.001, 1.549], [8.004, 6.003, 3.098], [0.0, 2.001, 3.098], [4.002, 6.003, 3.098], [4.002, 2.001, 3.098], [0.0, 0.0, 4.406], [0.0, 4.002, 4.406], [4.002, 8.004, 4.406], [4.002, 4.002, 4.406], [6.002, -0.008, 5.712], [6.003, 3.999, 5.73], [2.005, 7.997, 5.692], [2.002, 3.998, 5.728], [2.006, 1.974, 7.247], [2.003, 6.02, 7.251], [5.995, 1.987, 7.262], [5.998, 6.007, 7.269], [0.012, 1.974, 8.803], [0.014, 6.009, 8.815], [3.987, 1.972, 8.824], [3.984, 6.008, 8.829], [7.85, -0.003, 10.098], [0.018, 3.983, 10.08], [4.011, 3.988, 10.092], [4.108, 7.994, 10.138], [6.05, 3.982, 11.446], [1.982, 3.972, 11.538], [5.98, 7.988, 11.607], [2.005, 7.972, 11.626], [-0.016, 5.973, 12.707], [7.955, 1.976, 12.769], [4.054, 2.116, 12.775], [4.08, 5.855, 12.795], [2.198, 0.07, 13.995], [0.359, 7.83, 15.283], [4.597, 3.882, 15.407], [7.008, 5.291, 16.683], [5.976, 1.346, 16.603], [2.062, 2.351, 16.48], [3.041, 6.352, 16.536], [3.705, 0.632, 18.856], [4.48, 3.878, 18.9], [1.353, 4.678, 18.879], [0.592, 7.804, 18.848], [5.386, 7.009, 18.888], [7.743, 3.003, 18.853], [3.186, 6.502, 21.35], [7.115, 5.216, 21.281], [1.98, 2.378, 21.152], [6.108, 1.35, 21.028]]}, "structure_relaxed_in_r2scan": {"lattice_angstrom": [[8.004, 0.0, 0.0], [0.0, 8.004, 0.0], [2.241, -2.351, 38.107]], "species": ["Si", "Si", "P", "In", "Sr", "Sr", "Sr", "Sr", "P", "P", "P", "P", "In", "In", "In", "In", "P", "P", "P", "P", "Ga", "Ga", "Ga", "Ga", "P", "P", "P", "P", "In", "In", "In", "In", "P", "P", "P", "P", "Ga", "Ga", "Ga", "Ga", "P", "P", "P", "P", "In", "In", "In", "In", "P", "P", "P", "P", "Ga", "Ga", "Ga", "Ga", "P", "P", "P", "P", "In", "In", "In", "In", "P", "P", "P", "P", "Ga", "Ga", "Ga", "Ga", "P", "P", "P", "P", "Sr", "Sr", "Sr", "Sr", "P", "Si", "Si", "Sr", "Sr", "Sr", "Sr", "Si", "Sr", "Si", "Sr", "Si", "Si", "Sr", "Sr", "Sr", "Sr"], "cartesian_positions_angstrom": [[6.261, 2.12, -15.686], [2.152, 6.219, -15.546], [5.686, 4.092, -14.763], [2.047, 3.846, -14.471], [4.179, 1.937, -12.872], [7.942, 6.054, -12.843], [4.098, 5.955, -12.782], [7.864, 1.989, -12.755], [2.005, 3.998, -11.687], [2.015, 0.014, -11.642], [6.013, 7.971, -11.473], [6.021, 3.99, -11.377], [2.018, 1.952, -9.973], [1.998, 6.066, -9.963], [6.016, 5.991, -9.811], [6.0, 1.979, -9.81], [0.05, 1.996, -8.339], [0.047, 6.004, -8.324], [3.965, 6.003, -8.335], [3.963, 1.999, -8.328], [0.028, 0.003, -7.026], [0.02, 3.996, -7.033], [3.982, 8.001, -7.026], [3.989, 4.004, -7.031], [6.006, 0.001, -5.728], [6.006, 4.003, -5.727], [2.005, 8.004, -5.692], [2.003, 4.002, -5.701], [6.003, 6.003, -4.164], [6.003, 2.001, -4.164], [2.001, 6.003, -4.164], [2.001, 2.001, -4.164], [8.004, 6.003, -2.616], [0.0, 2.001, -2.616], [4.002, 6.003, -2.616], [4.002, 2.001, -2.616], [0.0, 0.0, -1.308], [0.0, 4.002, -1.308], [4.002, 8.004, -1.308], [4.002, 4.002, -1.308], [6.003, 0.0, 0.0], [6.003, 4.002, 0.0], [2.001, 8.004, 0.0], [2.001, 4.002, 0.0], [6.003, 6.003, 1.549], [6.003, 2.001, 1.549], [2.001, 6.003, 1.549], [2.001, 2.001, 1.549], [8.004, 6.003, 3.098], [0.0, 2.001, 3.098], [4.002, 6.003, 3.098], [4.002, 2.001, 3.098], [0.0, 0.0, 4.406], [0.0, 4.002, 4.406], [4.002, 8.004, 4.406], [4.002, 4.002, 4.406], [6.0, -0.006, 5.718], [6.001, 4.001, 5.73], [2.004, 8.0, 5.699], [2.001, 4.0, 5.727], [2.006, 1.977, 7.256], [2.002, 6.018, 7.261], [5.994, 1.988, 7.275], [5.999, 6.007, 7.284], [0.01, 1.977, 8.799], [0.014, 6.021, 8.816], [3.987, 1.972, 8.826], [3.986, 6.014, 8.829], [7.883, 0.008, 10.125], [0.016, 3.987, 10.078], [4.01, 3.992, 10.094], [4.08, 7.996, 10.165], [6.054, 3.993, 11.445], [1.971, 3.968, 11.522], [5.984, 7.994, 11.608], [2.006, 7.949, 11.605], [-0.009, 5.98, 12.737], [7.964, 1.982, 12.806], [4.057, 2.125, 12.781], [4.056, 5.854, 12.812], [2.221, 0.117, 14.012], [0.394, 7.835, 15.323], [4.577, 3.896, 15.393], [7.034, 5.236, 16.696], [5.947, 1.349, 16.596], [2.04, 2.376, 16.488], [3.048, 6.371, 16.554], [3.726, 0.649, 18.875], [4.467, 3.88, 18.908], [1.373, 4.678, 18.896], [0.599, 7.782, 18.889], [5.403, 6.996, 18.914], [7.716, 2.99, 18.866], [3.232, 6.51, 21.375], [7.136, 5.127, 21.336], [1.946, 2.373, 21.16], [6.05, 1.369, 21.038]]}}], "notes_on_the_results": {"notes": ["in cell 1 the two interfaces together are rich in the semiconductor's anions, as the search could choose among a face's endings and add atoms; a real contact with fewer to draw on could have another barrier", "in its cell the two crystals have mixed, so the interface isn't abrupt: the barrier there is that of the mixed layer found, and not of the contact's own crystal and face, and the interface energy includes the heat of that reaction, as far as this thin cell and short search let it go", "the search could add or remove atoms at the chemical potentials given, as if from a reservoir, and the interface energy includes what that gained; had the two crystals been their only source, with pure elements left over or the alloy's proportions shifted, the same cells would give −0.51 J/m², or less if those elements reacted in turn", "along (001) this ordered alloy is a stack of pure planes, and the search tried only three of each face's four endings, so which parent compound's layer meets the contact, and a surplus of up to a plane, may come from that limit or from only a slight preference"]}, "run_times": ["structure search with the learned potential PET-MAD (97 atoms): 393 s on 16 vCPUs (AMD EPYC).", "r²SCAN relaxation in our DFT code (97 atoms): 53 s on 16 vCPUs (AMD EPYC).", "r²SCAN single point in our DFT code (97 atoms): 202 s on 16 vCPUs (AMD EPYC)."]}